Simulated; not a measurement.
{"formula": "C16H28N2O5", "space_group": "P1", "property": "refractive index and optical absorption", "method": {"name": "r²SCAN+rVV10 by independent particles, moved to HSE06's gap, without excitons, local fields, phonons or spin–orbit coupling", "program": "dft", "known_error": "In our tests on three crystals of molecules or rare-gas atoms the refractive index was 6 to 9% too high, partly because their relaxed cells are denser than the measured ones."}, "notes": ["The onsets rest on HSE06's gap, which is too narrow in such crystals, and leave out excitons, which lower a real edge and so take back much of that error, or reverse it. In our two tests, that gap lay 0.3 and 0.4 eV above the measured edge of absorption.", "Coordinates of k are in the reciprocal axes of the conventional cell.", "The remaining notes are on the crystal's structure and ground state.", "In a crystal of molecules, the gap in r²SCAN+rVV10 was typically 35 to 45% narrower than by G₀W₀ in our tests."], "caution": "Some of these results are doubtful; see the notes after them.", "values": {"refractive_index_at_long_wavelengths": 1.6, "electronic_permittivity": 2.58, "refractive_index_at_589_nm": 1.62, "refractive_index_at_589_nm_by_polarisation": {"at 32° from b": 1.59, "at 41° from a": 1.6, "at 34° from c": 1.68}, "birefringence_at_long_wavelengths": 0.075, "birefringence_at_589_nm": 0.084, "abbe_number": 47, "onset_of_direct_absorption_at_1_per_μm_eV": 5.14, "onset_above_band_gap_eV": 0.02, "onset_of_direct_absorption_at_10_per_μm_eV": 5.86, "direct_absorption_at_589_nm_per_μm": 0, "efficiency_of_an_ideal_solar_cell_0.5_μm_thick_by_direct_absorption_percent": 0.0}, "structure": {"cell": {"a": 5.783, "b": 7.503, "c": 9.835, "alpha": 99.48, "beta": 95.38, "gamma": 89.94}, "sites": [["C", "1a", 0, 0, 0], ["C", "1a", -0.0171, 0.4532, 0.0973], ["C", "1a", -0.0106, 0.4293, 0.2286], ["C", "1a", 0.0449, 0.6898, 0.8948], ["C", "1a", 0.0903, 0.1484, 0.651], ["C", "1a", 0.1284, 0.4956, 0.8935], ["C", "1a", 0.2893, 0.82, 0.11], ["C", "1a", 0.3414, 0.4687, 0.8121], ["C", "1a", 0.4009, 0.9566, 0.7376], ["C", "1a", 0.4387, 0.2767, 0.8046], ["C", "1a", 0.5568, 0.5304, 0.4935], ["C", "1a", 0.5596, 0.3225, 0.4741], ["C", "1a", 0.7718, 0.7745, 0.3998], ["C", "1a", 0.7072, 0.2626, 0.3514], ["C", "1a", 0.7729, 0.5828, 0.4303], ["C", "1a", 0.7724, 0.4376, 0.2998], ["H", "1a", -0.0162, 0.4123, 0.8371], ["H", "1a", 0.0653, 0.2829, 0.6248], ["H", "1a", 0.13, 0.098, 0.9836], ["H", "1a", 0.0973, 0.0543, 0.5542], ["H", "1a", 0.1517, 0.4002, 0.2853], ["H", "1a", 0.2196, 0.861, 0.2098], ["H", "1a", 0.2835, 0.4907, 0.7066], ["H", "1a", 0.2663, 0.8574, 0.6924], ["H", "1a", 0.4242, 0.9176, 0.0992], ["H", "1a", 0.3655, 0.6877, 0.1052], ["H", "1a", 0.456, 0.9366, 0.8429], ["H", "1a", 0.3835, 0.2655, 0.4543], ["H", "1a", 0.4012, 0.5773, 0.4387], ["H", "1a", 0.5523, 0.9364, 0.6783], ["H", "1a", 0.5596, 0.5959, 0.6014], ["H", "1a", 0.6374, 0.6042, 0.8208], ["H", "1a", 0.6212, 0.7964, 0.3291], ["H", "1a", 0.6385, 0.2768, 0.5674], ["H", "1a", 0.6285, 0.4707, 0.2276], ["H", "1a", 0.6142, 0.1681, 0.2679], ["H", "1a", 0.7661, 0.8717, 0.4951], ["H", "1a", 0.857, 0.9938, 0.9198], ["H", "1a", 0.8211, 0.4761, 0.0374], ["H", "1a", 0.929, 0.8009, 0.3523], ["H", "1a", 0.8651, 0.1958, 0.3853], ["H", "1a", 0.938, 0.0456, 0.1013], ["H", "1a", 0.951, 0.6143, 0.6125], ["H", "1a", 0.9414, 0.1116, 0.7022], ["O", "1a", 0.1763, 0.4423, 0.0253], ["O", "1a", 0.5079, 0.5987, 0.8766], ["O", "1a", 0.6345, 0.2544, 0.8595], ["O", "1a", 0.9121, 0.7141, 0.7915], ["O", "1a", 0.9768, 0.555, 0.5193], ["N", "1a", 0.1043, 0.8232, -0.0005], ["N", "1a", 0.3067, 0.1364, 0.7366]], "relaxed_in": "r²SCAN+rVV10", "starting_structure": "a measured one from the Crystallography Open Database"}, "ground_state": {"method": "r²SCAN+rVV10", "program": "dft", "energy_above_hull_meV_per_atom": 164, "magnetic_order": "none"}, "notes_on_the_results": {"notes": ["Every transition is moved up by 1.03 eV, which makes the least direct gap 5.14 eV, as in HSE06. That is also its band gap, to within 0.02 eV.", "The transition across r²SCAN+rVV10's least direct gap, at the zone-boundary point k = (0.5, 0, −0.5), is weak: its Kane energy 2|p|²/m is 0.05 eV, as a mean over polarisations. No transition at that point up to 3.0 eV higher has a mean Kane energy of 1 eV.", "Some polarisation reaches 1 per μm at 5.14 eV, but from 5.32 to 5.70 eV none does, and only at 5.97 eV do they all. The first polarisation lies at 28° from b and the last at 27° from a, 79° apart. In between, the strongest absorption falls back to 0.00 per μm, at 5.48 eV.", "Up to 12 eV, the mean ε₂, smoothed by 0.1 eV, has peaks of 2.4 at 6.4 eV and 1.2 at 7.0 eV.", "A weaker band lies below the main absorption, and the onset at 1 per μm may be either's.", "The remaining notes are on the crystal's structure and ground state.", "The crystal's relaxation moved far from the starting structure.", "Its volume ends 8% smaller than in the measured structure from which it began. The calculation leaves out thermal and zero-point expansion."]}, "run_times": {"this_property": ["HSE06 single point with band energies (51 atoms, 18 k-points, bands at 6 k-points): 36 s on 16 vCPUs (AMD EPYC).", "r²SCAN+rVV10 single point with independent-particle optics (51 atoms, 48 k-points, 177 bands, k·p interpolation between the k-points): 54 s on 16 vCPUs (AMD EPYC).", "r²SCAN+rVV10 single point with independent-particle optics (51 atoms, 48 k-points, 1 k-point for the optics, 73 empty bands): 38 s on 16 vCPUs (AMD EPYC).", "Together these used 34 vCPU-minutes."]}}